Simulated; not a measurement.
{"formula": "ScZn4Al", "space_group": "C2/m", "property": "electric field gradients and quadrupole couplings", "method": {"name": "r²SCAN", "program": "dft", "known_error": "In our tests on 74 crystals, 83 quadrupole couplings of various elements lay typically 10% from the measured ones, and within 25% four times in five, though small ones can be far off."}, "notes": ["The gradients are for atoms at rest. Vzz is the tensor's principal value of largest size. A coupling is the size of eQVzz/h, for the isotope's tabulated quadrupole moment Q (Stone, IAEA, INDC(NDS)-0833, 2021)."], "caution": "Some of these results are doubtful; see the notes after them.", "values": {"sites": {"Sc": {"Vzz_1e21_V_per_m2": -1.01, "asymmetry": 0.55, "isotope": "45Sc", "quadrupole_coupling_size_MHz": 5.37, "highest_NQR_line_MHz": 1.11}, "Zn": {"Vzz_1e21_V_per_m2": 5.86, "asymmetry": 0.19, "isotope": "67Zn", "quadrupole_coupling_size_MHz": 17.3, "highest_NQR_line_MHz": 5.15}, "Al": {"Vzz_1e21_V_per_m2": -2.71, "asymmetry": 0.16, "Vzz_axis": "at 45° to its shortest bond (to Zn)", "isotope": "27Al", "quadrupole_coupling_size_MHz": 9.62, "highest_NQR_line_MHz": 2.87}}}, "structure": {"cell": {"a": 4.365, "b": 7.47, "c": 5.848, "beta": 95.15}, "sites": [["Sc", "2a", 0, 0, 0], ["Zn", "8j", 0.0301, 0.3321, 0.2474], ["Al", "2c", 0, 0, 0.5]], "relaxed_in": "r²SCAN", "starting_structure": "a calculated one from the Alexandria database"}, "ground_state": {"method": "r²SCAN", "program": "dft", "energy_above_hull_meV_per_atom": 45, "magnetic_order": "none"}, "notes_on_the_results": {"notes": ["By Löwdin's projections, Al's p orbital along the axis of Vzz holds 1.17 electrons, and the two across it 1.05 each on average. These counts move charge from anions to cations, so they compare only between sites with like neighbours, and to about 0.03 electron. In our tests an imbalance of under 0.2 electron followed the gradient poorly.", "At Sc and Zn, a coarser mesh of k-points may change the gradient by up to a quarter, or by 0.04 × 10²¹ V/m² where it is small."]}, "run_times": {"this_property": ["r²SCAN single point with electric field gradients, 2 runs (6 atoms): 14 s (2,250 k-points) and 22 s (4,312 k-points) on 16 vCPUs (AMD EPYC).", "r²SCAN single point (6 atoms, 960 k-points): 30 s on 4 vCPUs (AMD EPYC).", "Together these used 12 vCPU-minutes."]}}